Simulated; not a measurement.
{"series": "added X (15.7 per nm², or 1 for each (1×1) cell of the unreconstructed face), on Ir(111), with a quarter layer of O in fcc hollows (2×2)", "what_changes": "the halogen X", "about": "These values are gathered from the members' own records, and the series may have further members that aren't given here. A pair of members is compared in the methods that have both. The methods disagree on it if two put it in opposite orders, each by more than any stated margin, and it's otherwise too close to tell if one is within that margin. Signs are counted likewise. A percentage is null where the mean size is within the margin. Agreement between methods doesn't show that they're right.", "quantities": [{"quantity": "the mean energy of 1/2 X₂(g) → X(surface), in eV", "methods_and_checks": ["r²SCAN+rVV10, on the lowest structures that a search on learned potentials and DFT's relaxations found. A mean or a change counts from the starting surface. RPBE and rev-vdW-DF2 are single points on the r²SCAN+rVV10 structures and lattice, and of those only rev-vdW-DF2 has dispersion. The cell keeps the untreated lattice, so a modified layer can be strained. Energies have no zero-point, thermal or spin–orbit terms, and none is a barrier. Against measurements, r²SCAN+rVV10 overbound atoms on metals by a mean 12% of their bonds (28% for halogens), where RPBE erred by 5%, and its shifts of levels were off by 38%. Both missed our marks."], "agreement": {"margin": 0.03, "all methods": {"on_each_pair's_order": {"agree": 1, "disagree": 0}}, "RPBE against r²SCAN+rVV10": {"on_each_pair's_order": {"agree": 1, "disagree": 0}, "mean_difference": 0.535, "mean_absolute_difference_as_percent_of_the_mean_size": 33.8}, "rev-vdW-DF2 against r²SCAN+rVV10": {"on_each_pair's_order": {"agree": 1, "disagree": 0}, "mean_difference": 0.17, "mean_absolute_difference_as_percent_of_the_mean_size": 10.7}}}, {"quantity": "the change of the work function, in eV", "methods_and_checks": ["r²SCAN+rVV10, on the lowest structures that a search on learned potentials and DFT's relaxations found. A mean or a change counts from the starting surface. RPBE and rev-vdW-DF2 are single points on the r²SCAN+rVV10 structures and lattice, and of those only rev-vdW-DF2 has dispersion. The cell keeps the untreated lattice, so a modified layer can be strained. Energies have no zero-point, thermal or spin–orbit terms, and none is a barrier. Against measurements, r²SCAN+rVV10 overbound atoms on metals by a mean 12% of their bonds (28% for halogens), where RPBE erred by 5%, and its shifts of levels were off by 38%. Both missed our marks. A rebuilt layer's shift of levels depends on the structure that its search ended in, which all the methods share. In 76 such layers a second search moved it by a mean 22% (0.24 eV) in r²SCAN+rVV10, and by up to 2 eV, with a change of sign. It moved 78 plain overlayers' shifts by a mean 4%, and seven of those by 0.05 to 0.5 eV."], "agreement": {"margin": 0.03, "all methods": {"on_each_pair's_order": {"agree": 1, "disagree": 0}}, "RPBE against r²SCAN+rVV10": {"on_each_pair's_order": {"agree": 1, "disagree": 0}, "mean_difference": -0.085, "mean_absolute_difference_as_percent_of_the_mean_size": 4.8}, "rev-vdW-DF2 against r²SCAN+rVV10": {"on_each_pair's_order": {"agree": 1, "disagree": 0}, "mean_difference": -0.205, "mean_absolute_difference_as_percent_of_the_mean_size": 10.5}}}, {"quantity": "the energy to take off IrX₃(g), in eV", "methods_and_checks": ["r²SCAN+rVV10. Each value is one local removal from the lowest structure that a search found, with ligands from within 5 Å. What stays behind was only relaxed, so a value is an upper bound, and can jump by several eV between members with the atom that was within reach and how well its hole heals. All the methods share those structures, so their agreement doesn't make such a jump a trend in etching. None has been checked against a measurement. RPBE and rev-vdW-DF2 are single points on the r²SCAN+rVV10 structures and lattice, and of those only rev-vdW-DF2 has dispersion. The cell keeps the untreated lattice, so a modified layer can be strained. Energies have no zero-point, thermal or spin–orbit terms, and none is a barrier."], "agreement": {"margin": 0.03, "all methods": {"on_each_pair's_order": {"agree": 1, "disagree": 0}}, "RPBE against r²SCAN+rVV10": {"on_each_pair's_order": {"agree": 1, "disagree": 0}, "mean_difference": -1.55, "mean_absolute_difference_as_percent_of_the_mean_size": 44.0}, "rev-vdW-DF2 against r²SCAN+rVV10": {"on_each_pair's_order": {"agree": 1, "disagree": 0}, "mean_difference": -0.265, "mean_absolute_difference_as_percent_of_the_mean_size": 7.5}}}]}